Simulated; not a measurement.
{"formula": "C12H20O5", "space_group": "C2", "property": "relaxed structure and formation energy", "method": {"name": "r²SCAN+rVV10", "program": "dft", "known_error": "On molecular and organic crystals with hydrogen in our tests, none with a Hubbard U, it put 14 formation energies 0.1 eV per atom below their measured enthalpies, and made volumes 5% too small, on average. Its competing phases and elements may have used any of our builds. Put on one zero, their energies agreed within 0.13 meV per atom in nine of ten, but about one magnetic run in fifty ended in another state."}, "notes": ["The hull is built from a list of measured and predicted phases of these elements, in the same method. Most of those were relaxed by a learned potential and then loosely by DFT, which in a few left the potential's cell as it was.", "The formation energy leaves out zero-point energy, which matters with so much hydrogen.", "The cohesive energy is relative to free atoms, and not to free molecules.", "An organic compound can lie far above the hull and still keep, since its bonds change only over high barriers.", "The groups are judged by their atoms' distances, and leave out bonds to metals.", "A label such as C1 counts that element's sites, in the structure's order.", "The formation energy is relative to graphite, H₂ molecules and O₂ molecules.", "Our list of phases has no other structure of this formula, so none was compared.", "In a crystal of molecules, the gap in r²SCAN+rVV10 was typically 35 to 45% narrower than by G₀W₀ in our tests."], "structure": {"cell": {"a": 16.637, "b": 4.856, "c": 15.941, "beta": 113.89}, "sites": [["C", "4c", 0.0652, 0, 0.2506], ["C", "4c", 0.1059, 0.3623, 0.6697], ["C", "4c", 0.1042, 0.9347, 0.1809], ["C", "4c", 0.1218, 0.443, 0.8328], ["C", "4c", 0.1167, 0.8721, 0.3451], ["C", "4c", 0.1294, 0.5237, 0.992], ["C", "4c", 0.1341, 0.4412, 0.5921], ["C", "4c", 0.1568, 0.5111, 0.7611], ["C", "4c", 0.1694, 0.59, 0.9238], ["C", "4c", 0.1901, 0.0838, 0.2037], ["C", "4c", 0.208, 0.9842, 0.387], ["C", "4c", 0.2243, 0.3357, 0.6116], ["H", "4c", 0.0015, 0.6058, 0.6213], ["H", "4c", -0.0025, 0.9243, 0.2248], ["H", "4c", 0.0519, 0.4942, 0.805], ["H", "4c", 0.0617, 0.5994, 0.9675], ["H", "4c", 0.0444, 0.101, 0.3925], ["H", "4c", 0.0627, 0.223, 0.2583], ["H", "4c", 0.0588, 1.0087, 0.1133], ["H", "4c", 0.0866, 0.3353, 0.5311], ["H", "4c", 0.1096, 0.7814, 0.517], ["H", "4c", 0.1153, 0.1402, 0.6809], ["H", "4c", 0.1263, 0.2195, 0.8439], ["H", "4c", 0.1138, 0.7139, 0.1766], ["H", "4c", 0.1198, 0.6486, 0.3376], ["H", "4c", 0.1671, 0.6126, 0.0595], ["H", "4c", 0.1273, 0.3008, 0.0014], ["H", "4c", 0.1571, 0.7333, 0.75], ["H", "4c", 0.1677, 0.8128, 0.9119], ["H", "4c", 0.2157, 0.2017, 0.405], ["H", "4c", 0.2389, 0.5321, 0.9525], ["H", "4c", 0.2341, 0.1203, 0.6322], ["O", "4c", 0.0143, 0.4128, 0.6402], ["O", "4c", 0.0683, 0.9129, 0.4017], ["O", "4c", 0.1241, 0.7301, 0.5807], ["O", "4c", 0.2003, 0.3282, 0.2189], ["O", "4c", 0.2463, 0.4116, 0.7953]], "relaxed_in": "r²SCAN+rVV10", "before_relaxation": {"source": "a measured one from the Crystallography Open Database", "space_group": "C2", "cell": {"a": 16.861, "b": 4.981, "c": 16.109, "beta": 112.09}, "sites": [["C", "4c", 0.0715, 0, 0.2533], ["C", "4c", 0.1072, 0.3763, 0.6665], ["C", "4c", 0.1124, 0.9373, 0.1852], ["C", "4c", 0.1187, 0.4513, 0.8265], ["C", "4c", 0.1188, 0.8845, 0.3467], ["C", "4c", 0.121, 0.5241, 0.9828], ["C", "4c", 0.1366, 0.4423, 0.5921], ["C", "4c", 0.154, 0.5134, 0.7566], ["C", "4c", 0.1619, 0.5889, 0.9156], ["C", "4c", 0.194, 0.0806, 0.2048], ["C", "4c", 0.207, 0.988, 0.3863], ["C", "4c", 0.2249, 0.3488, 0.6108], ["H", "4c", 0.0063, 0.579, 0.6248], ["H", "4c", 0.0134, 0.9308, 0.2306], ["H", "4c", 0.0586, 0.4999, 0.8033], ["H", "4c", 0.0598, 0.5273, 0.9532], ["H", "4c", 0.0616, 0.0881, 0.4052], ["H", "4c", 0.0681, 0.1934, 0.2583], ["H", "4c", 0.0728, 0.9869, 0.1259], ["H", "4c", 0.0981, 0.3554, 0.5371], ["H", "4c", 0.1087, 0.7683, 0.527], ["H", "4c", 0.1161, 0.183, 0.6772], ["H", "4c", 0.1222, 0.2589, 0.8364], ["H", "4c", 0.1224, 0.7456, 0.1852], ["H", "4c", 0.1228, 0.69, 0.3399], ["H", "4c", 0.1384, 0.6552, 0.0299], ["H", "4c", 0.1389, 0.349, 0.0076], ["H", "4c", 0.154, 0.7081, 0.7479], ["H", "4c", 0.16, 0.7815, 0.9061], ["H", "4c", 0.2154, 0.1599, 0.4107], ["H", "4c", 0.2216, 0.5354, 0.9405], ["H", "4c", 0.234, 0.1661, 0.6223], ["O", "4c", 0.0171, 0.421, 0.6388], ["O", "4c", 0.0698, 0.9269, 0.4019], ["O", "4c", 0.1276, 0.732, 0.5805], ["O", "4c", 0.2028, 0.3205, 0.214], ["O", "4c", 0.2412, 0.4141, 0.7891]]}}, "values": {"formation_energy_eV_per_atom": -0.362, "energy_above_hull_meV_per_atom": 158, "cohesive_energy_eV_per_atom": 4.51, "band_gap_eV": 4.8, "gap_is_direct": false, "least_direct_gap_eV": 4.82, "density_g_per_cm3": 1.38, "volume_Å3_per_atom": 7.96, "magnetic_order": "none", "covalent_groups_of_non_metals_per_formula_unit": {"C12H20O5": 1}, "dimensions_of_bonding": 0, "is_polar": true, "nearest_neighbours_Å": {"H–O": 0.98, "C–H": 1.09, "C–O": 1.21}, "neighbours": {"C1, C3, C4 and C9": "2 H at 1.09 to 1.10 Å (106 to 109° apart) and 2 C at 1.51 to 1.53 Å (C–C–C 111 to 114°)", "C2, C5, C7 and C8": "1 H at 1.09 to 1.10 Å, 1 O at 1.42 to 1.45 Å and 2 C at 1.49 to 1.54 Å", "C6": "3 H (2 at 1.09 and 1 at 1.10 Å) and 1 C at 1.52 Å", "C10": "2 O at 1.21 and 1.34 Å (124° apart) and 1 C at 1.51 Å", "C11 and C12": "1 H at 1.09 Å and 2 C (1 at 1.33 and 1 at 1.49 to 1.50 Å) (C–C–C 121 to 126°)", "H1, H5 and H9": "1 O at 0.98 Å, facing 1 O at 1.76 to 1.83 Å (O–H···O 152 to 170°)", "H2, H3, H4, H6, H7, H8, H10, H11, H12, H13, H14, H15, H16, H17, H18, H19 and H20": "1 C at 1.09 to 1.10 Å", "O1, O2 and O3": "1 H at 0.98 Å and 1 C at 1.42 to 1.45 Å", "O4": "1 C at 1.21 Å", "O5": "2 C at 1.34 and 1.45 Å (119° apart)"}, "lowest_mixture_of_other_formulas": [{"formula": "H2O", "space_group": "R-3", "share_of_atoms": 0.405, "formation_energy_eV_per_atom": -1.067, "structure_is_from": "the Materials Project"}, {"formula": "CH4", "space_group": "I-43m", "share_of_atoms": 0.338, "formation_energy_eV_per_atom": -0.258, "structure_is_from": "the Materials Project"}, {"formula": "C", "share_of_atoms": 0.257}], "energy_above_that_mixture_meV_per_atom": 158}, "measured": ["Measured at 295 K: a = 16.861 Å, b = 4.981 Å, c = 16.109 Å and β = 112.09° (Giri et al., Organic & biomolecular chemistry, 2010; COD 7153240). The relaxed volume is 6.1% smaller. In the measured cell, the relaxed fractional coordinates put every atom but H within 0.17 Å of its measured place, and every H within 0.57 Å. A measured place of H is often rough, above all where it was found with X-rays, which hardly see H and put it too near the atom that it is bonded to. One C atom's nearest C in the measured crystal lies at 1.47 Å, and in the relaxed one those two lie 1.51 Å apart. Either the calculation or the measurement may be at fault, since published coordinates are often much less sure than the cell."], "notes_on_the_results": {"notes": ["DFT reaches this structure both by itself and after a learned potential has taken the relaxation's first steps. No distortion of lower symmetry was looked for, except any that an order of spins or orbitals brings, so the crystal may be unstable against one.", "Its volume ends 6% smaller than in the measured structure from which it began. The calculation leaves out thermal and zero-point expansion.", "The strongest bonds, judged by their lengths, form separate C₁₂H₂₀O₅ groups, and the shortest contact between those is H–O at 1.76 Å. Between atoms other than H it is O–O at 2.74 Å.", "No moments survive from a start with parallel spins.", "The band gap is indirect, from Γ to the zone-boundary point k = (1, 0, 0). The least direct gap lies at the zone-boundary point k = (0, 0, 0.5). Here k is in the reciprocal axes of the conventional cell."]}, "run_times": {"relaxation_and_ground_state": ["The learned potential PET-MAD, first guess at the structure, which DFT may not use (74 atoms): 75 s on 4 vCPUs (AMD EPYC).", "r²SCAN+rVV10 single point, 2 runs (74 atoms, 25 k-points, spin-polarised): 21 to 40 s each on 16 vCPUs.", "r²SCAN+rVV10 relaxation, 3 runs (74 atoms): from 32 s (15 k-points, 13 steps) to 47 s (25 k-points, 14 steps) on 16 vCPUs (AMD EPYC), summing to 1.9 min.", "r²SCAN+rVV10 single point with band energies, 2 runs (74 atoms, 25 k-points): 24 s (bands at 34 k-points) and 38 s (bands at 63 k-points) on 16 vCPUs (AMD EPYC).", "Together these used 68 vCPU-minutes."]}}